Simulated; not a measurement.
{"formula": "Cr2CoNi9", "space_group": "P4/mmm", "property": "electric field gradients and quadrupole couplings", "method": {"name": "r²SCAN", "program": "dft", "known_error": "In our tests on 74 crystals, none a known magnet or with a U, 83 quadrupole couplings lay typically 10% from the measured ones, but small ones can be far off, and in four salts with nearly degenerate d orbitals Fe's Mössbauer splittings were mostly 1.6 to 3 times too large."}, "notes": ["The gradients are those of the magnetic state, whose order, uneven filling of the orbitals or slight distortion can give a site a gradient or an asymmetry that the structure's symmetry forbids.", "The remaining notes are on the crystal's structure and ground state.", "r²SCAN puts the magnetic metals Cr, Fe and Co too low in energy beside many of their compounds, so one that has been made can seem unstable, most of all where that element is among its competing phases.", "r²SCAN can give a metal moments that are too large, or that the real one lacks, and can choose the wrong order."], "caution": "Some of these results are doubtful; see the notes after them.", "structure": {"cell": {"a": 3.524, "c": 10.582}, "sites": [["Cr", "2g", 0, 0, 0.3338], ["Co", "1a", 0, 0, 0], ["Ni", "1c", 0.5, 0.5, 0], ["Ni", "2e", 0, 0.5, 0.5], ["Ni", "2h", 0.5, 0.5, 0.3308], ["Ni", "4i", 0, 0.5, 0.1617]], "relaxed_in": "r²SCAN", "starting_structure": "a calculated one from the Alexandria database"}, "values": {"sites": null}, "ground_state": {"method": "r²SCAN", "program": "dft", "energy_above_hull_meV_per_atom": 32, "magnetic_order": "ferromagnetic"}, "notes_on_the_results": {"notes": ["The gradients are for atoms at rest. Vzz is the tensor's principal value of largest size, in 10²¹ V/m², and η its asymmetry. C_Q is the size of eQVzz/h, for ⁵⁹Co, which has spin 7/2 and Q = +420 mb (Stone, IAEA, INDC(NDS)-0833, 2021). A site's number counts its element's sites in the structure's order. None is given as a value, since a gradient at Co didn't settle.", "The gradient at Co didn't settle, since its Vzz of about +0.35 changes by 0.18 on a coarser mesh of k-points.", "Vzz at other sites: Cr +0.04, Ni1 +0.04, Ni2 −1.18, Ni3 −0.47, Ni4 +0.92. Vzz at Cr and Ni1 is unsure, since it changes much with the k-points.", "At another element's site that isn't called unsure, a coarser mesh of k-points may change the gradient by up to a quarter, or by 0.04 × 10²¹ V/m² where it is small."]}, "run_times": {"this_property": ["r²SCAN single point with electric field gradients, 2 runs (12 atoms, spin-polarised): 52 s (726 k-points) and 78 s (1,352 k-points) on 16 vCPUs (AMD EPYC)."]}}